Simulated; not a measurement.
{"formula": "Hf3RuPd2", "space_group": "P4/mmm", "property": "electric field gradients and quadrupole couplings", "method": {"name": "r²SCAN", "program": "dft", "known_error": "In our tests on 74 crystals, none a known magnet or with a U, 83 quadrupole couplings lay typically 10% from the measured ones, but small ones can be far off, and in four salts with nearly degenerate d orbitals Fe's Mössbauer splittings were mostly 1.6 to 3 times too large."}, "notes": ["The gradients are for atoms at rest. Vzz is the tensor's principal value of largest size. A coupling is the size of eQVzz/h, for the isotope's tabulated quadrupole moment Q (Stone, IAEA, INDC(NDS)-0833, 2021). A site's number counts its element's sites in the structure's order.", "Spin–orbit coupling is left out, which can move the gradients at and beside Hf. In our tests it moved some heavy elements' by next to nothing, and Bi's in Bi₂Se₃ by over half.", "The gradients are those of the magnetic state, whose order, uneven filling of the orbitals or slight distortion can give a site a gradient or an asymmetry that the structure's symmetry forbids. Where it makes a site's atoms differ, the largest is given. An NQR line leaves out the hyperfine field of that order, which would split it."], "caution": "Some of these results are doubtful; see the notes after them.", "values": {"sites": {"Hf1": {"Vzz_1e21_V_per_m2": -4.69, "asymmetry": 0.0, "Vzz_axis": "along c", "isotope": "177Hf", "quadrupole_coupling_size_MHz": 382, "highest_NQR_line_MHz": 81.8}, "Hf2": {"Vzz_1e21_V_per_m2": 2.34, "asymmetry": 0.0, "Vzz_axis": "along c", "isotope": "177Hf", "quadrupole_coupling_size_MHz": 191, "highest_NQR_line_MHz": 40.9}, "Ru": {"Vzz_1e21_V_per_m2": -1.24, "asymmetry": 0.0, "isotope": "101Ru", "quadrupole_coupling_size_MHz": 13.8, "highest_NQR_line_MHz": 4.15}, "Pd": {"Vzz_1e21_V_per_m2": null}}}, "structure": {"cell": {"a": 3.215, "c": 10.273}, "sites": [["Hf", "1a", 0, 0, 0], ["Hf", "2g", 0, 0, 0.3409], ["Ru", "1d", 0.5, 0.5, 0.5], ["Pd", "2h", 0.5, 0.5, 0.1805]], "relaxed_in": "r²SCAN", "starting_structure": "a calculated one from the Alexandria database"}, "ground_state": {"method": "r²SCAN", "program": "dft", "energy_above_hull_meV_per_atom": 55, "magnetic_order": "antiferromagnetic", "kind_of_order_is_decided_in_this_method": false}, "notes_on_the_results": {"notes": ["In 10²¹ V/m², Vzz comes out as −0.65 (asymmetry 0.00) at Pd. That isn't given as a value, since it changes much with the k-points.", "At Hf2, a coarser mesh of k-points changes the gradient by 10%.", "At Ru, a coarser mesh of k-points may change the gradient by up to a quarter, or by 0.04 × 10²¹ V/m² where it is small.", "The remaining notes are on the crystal's structure and ground state.", "The magnetic order is undecided, since the lowest states are too close to rank with confidence. DFT often gives a metal weak moments that the real one lacks, so this one's may not be real."]}, "run_times": {"this_property": ["r²SCAN single point with electric field gradients, 2 runs (12 atoms, spin-polarised): 36 s (484 k-points) and 49 s (900 k-points) on 16 vCPUs."]}}